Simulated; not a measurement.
{"formula": "ZnAu2F8", "space_group": "P2_1/c", "property": "band gap", "method": {"name": "HSE06, without phonons or spin–orbit coupling, but for the values that name the coupling", "program": "dft", "known_error": "In our one test on a compound with trivalent Cu, Ag or Au, the mixed-valent AgO, HSE06's gap was a few tenths of an eV narrower than the measured one, though it often overstates other metals' gaps between d levels."}, "notes": ["If this gap lies between the filled and the empty d levels of Au, excitations within that shell can absorb light far below it.", "HSE06's band edges were sought on its k-mesh, at points where the ground state's bands lie at or near their edges, and where its own levels pointed to a narrower gap. So a place that symmetry doesn't fix is usually taken from those bands, and is only rough.", "The change that spin–orbit coupling makes to the gap is from HSE06 made self-consistent with it.", "Coordinates of k are in the reciprocal axes of the conventional cell."], "caution": "The crystal's structure or ground state is in some doubt; see the notes after the results.", "structure": {"cell": {"a": 5.516, "b": 5.509, "c": 10.774, "beta": 109.75}, "sites": [["Zn", "2a", 0, 0, 0], ["Au", "4e", 0.3673, 0.2053, 0.3369], ["F", "4e", 0.0675, 0.0993, 0.1915], ["F", "4e", 0.1654, 0.2048, 0.4562], ["F", "4e", 0.3291, 0.6899, 0.5197], ["F", "4e", 0.4355, 0.6994, 0.2781]], "relaxed_in": "r²SCAN", "starting_structure": "a measured one from the Crystallography Open Database"}, "values": {"band_gap_eV": 3.92, "gap_type": "indirect", "valence_top_at": "zone-boundary point k = (0, 0.5, 0.5)", "conduction_bottom_at": "zone-boundary point k = (0.5, 0, 0)", "least_direct_gap_eV": 4.01, "least_direct_gap_at": "near k = (0.5, 0.43, 0)", "band_gap_with_spin_orbit_eV": 3.86, "least_direct_gap_with_spin_orbit_eV": 3.92}, "ground_state": {"method": "r²SCAN", "program": "dft", "energy_above_hull_meV_per_atom": 0, "band_gap_eV": 2.31, "band_gap_with_spin_orbit_eV": 2.22, "magnetic_order": "none"}, "notes_on_the_results": {"notes": ["In hindsight, the test on AgO probably shows no error of HSE06's.", "The remaining notes are on the crystal's structure and ground state.", "Learned potentials relaxed some other structures of this formula and put them higher, and DFT didn't calculate them, so one may still be lower."]}, "run_times": {"this_property": ["HSE06 single point with band energies, 2 runs (22 atoms): 44 s (12 k-points, bands at 3 k-points) and 72 s (32 k-points, bands at 1 k-point) on 16 vCPUs (AMD EPYC).", "HSE06+SOC single point with band energies (22 atoms, 12 k-points, bands at 3 k-points): 3.4 min on 32 vCPUs (AMD EPYC).", "Together these used 2.3 vCPU-hours."]}}